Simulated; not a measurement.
{"formula": "EuBN2", "space_group": "R-3c", "property": "orbital make-up of the electronic states", "method": {"name": "r²SCAN, with Löwdin's projections of the states", "program": "our DFT code", "known_error": "In our tests on 61 crystals, our DFT code and VASP agreed within 0.05 eV on a centre and 1 point on a share nine times in ten, but another choice of orbitals often changes a share by 10 to 60% of itself, and typically moves a centre by 0.1 eV, or by 0.3 for an early metal's d and 0.7 for a metal's p."}, "notes": ["Our DFT code projects the states on free atoms' orbitals, made orthogonal by Löwdin's method, and our own script averages over energy, so counts and shares are approximate.", "A shell's centre is the mean energy of the middle 80% of its filled states, over all its element's atoms, and its marks are the means around their 10% and 90% points. Its count includes its share of the bonds, so a formally empty shell has one too.", "What a shell has below the lowest energy that is counted, as in the 2s bands of N, O and F, is left out, so its count can be short.", "Energies are from the Fermi level, and states are counted down to −12 eV. A shell may have gaps between its marks, so its centre is a mean and needn't be a level. Weight in a distant band can pull a mark far out, and the centre too.", "Densities of states are of both spins, and are converged to about 5%, except beside narrow peaks and in dips. Those at the Fermi level are averaged over about 0.1 eV, so beside a steep edge they take in its tail.", "The rest of the states lies in shells that aren't named, such as most elements' outer s, or in no orbital, as between the atoms. Most metals' empty p shells aren't projected on, so their neighbours' counts and shares take in part of that weight.", "The d shell of Eu is wide enough to take in part of the neighbours' states, so its weight in the filled states and at the Fermi level can be too high.", "These states are calculated without spin–orbit coupling, which would split Eu 4f.", "The remaining notes are on the crystal's structure and ground state.", "r²SCAN can make the volume of a compound of divalent Eu 5% too small. It also binds trivalent Eu too weakly, by about 0.6 eV for each Eu atom beyond its usual error, in our test against measurement.", "r²SCAN can choose the wrong magnetic order in a metal."], "caution": "The crystal's structure or ground state is in some doubt; see the notes after the results.", "values": {"filled_shells": {"Eu 5d": {"electrons_per_atom": 1.2, "centre_eV": -2.76, "lower_mark_eV": -5.7, "upper_mark_eV": -1.0}, "Eu 4f": {"electrons_per_atom": 6.4, "centre_eV": -0.79, "lower_mark_eV": -1.6, "upper_mark_eV": -0.3}, "B 2p": {"electrons_per_atom": 1.3, "centre_eV": -4.37, "lower_mark_eV": -6.6, "upper_mark_eV": -2.3}, "N 2p": {"electrons_per_atom": 4.0, "centre_eV": -2.91, "lower_mark_eV": -6.5, "upper_mark_eV": -1.0}}, "states_at_the_fermi_level_per_eV_per_atom": 0.27, "mean_states_per_eV_per_atom_in_ranges_from_the_fermi_level": {"−1.5 to 0 eV": 1.4, "−0.3 to 0 eV": 0.67, "0 to 0.3 eV": 0.41, "0 to 1.5 eV": 0.17}, "shares_at_the_fermi_level_percent": {"Eu 4f": 72, "N 2p": 21, "Eu 5d": 4, "B 2p": 1, "the rest": 2}, "states_at_the_fermi_level_per_eV_per_atom_of_its_element": {"Eu 5d": 0.039, "Eu 4f": 0.78, "B 2p": 0.008, "N 2p": 0.12}}, "structure": {"cell": {"a": 11.944, "c": 6.933}, "sites": [["Eu", "18e", 0.4499, 0, 0.25], ["B", "18e", 0.1214, 0, 0.25], ["N", "18e", 0.2435, 0, 0.25], ["N", "18e", 0.8762, 0, 0.25]], "relaxed_in": "r²SCAN", "starting_structure": "a measured one from the Crystallography Open Database"}, "ground_state": {"method": "r²SCAN", "program": "our DFT code", "energy_above_hull_meV_per_atom": 0, "magnetic_order": "ferromagnetic"}, "notes_on_the_results": {"notes": ["Within 1.5 eV of the Fermi level the density of states, per eV and atom and averaged over about 0.1 eV, is highest (2.22) at −0.65 eV. It stays above half of that from −1.58 to −0.28 eV, which reaches beyond those 1.5 eV. Within 1.5 eV of the Fermi level it is lowest (0.000) at the upper end of that range.", "The remaining notes are on the crystal's structure and ground state.", "Learned potentials relaxed some other structures of this formula and put them higher, and DFT didn't calculate them, so one may still be lower.", "Its Eu has a moment of about 6 μB, which marks it as trivalent, or nearly so. The real trivalent ion has no moment in its ground state, since its orbital moment, which is left out here, cancels its spin. r²SCAN also puts its one empty majority-spin 4f level at or just above the Fermi level, which closes any real gap or makes it far too narrow.", "r²SCAN puts europium's filled 4f states too high, which often closes a gap, and then makes its magnetic order unreliable. In that functional the crystal's electrons nearly fill whole bands, so the real one may well be a semiconductor."]}, "run_times": {"this_property": ["Our DFT code, r²SCAN single point with density of states (24 atoms, 6×6×6 k-mesh, 12×12×12 k-mesh for the density of states, spin-polarised): 1.8 min on 16 vCPUs (AMD EPYC)."]}}